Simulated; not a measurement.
{"formula": "BiAu5S4", "space_group": "P-1", "property": "effective masses", "method": {"name": "r²SCAN without spin–orbit coupling or phonons, as the bare bands' conductivity masses, averaged over each edge's carriers at 300 K", "program": "The DFT code and BoltzTraP2 26.3.1"}, "notes": ["A carrier's mass is the harmonic mean over directions.", "The distance to the next band is the least at one k-point, among the states within 0.1 eV of the edge.", "Spin–orbit coupling on its heavy atoms can change the masses markedly.", "Coordinates of k are in the reciprocal axes of the conventional cell.", "The remaining notes are on the crystal's structure and ground state.", "Without spin–orbit coupling, the gap in r²SCAN of a compound of Pb, Bi or Po can be far wider than the real one, as it is in PbTe and Bi₂Te₃.", "With spin–orbit coupling a gap in r²SCAN is usually too narrow, so it needn't be nearer the real one than the gap without."], "caution": "Some of these results are doubtful; see the notes after them.", "values": {"electron_mass_mₑ": 0.35, "electron_masses_by_direction_mₑ": {"at 12° from [11−1]": 0.22, "at 21° from [101]": 0.46, "at 14° from [1−1−1]": 0.52}, "electron_density_of_states_mass_mₑ": 0.67, "effective_density_of_conduction_states_at_300_K_per_cm3": 1.4e+19, "conduction_bottom_at": "Γ", "distance_to_the_next_conduction_band_eV": 0.33, "hole_mass_mₑ": 0.72, "hole_masses_by_direction_mₑ": {"at 10° from a": 0.48, "at 9° from [1−11]": 0.65, "along [011]": 1.8}, "hole_density_of_states_mass_mₑ": 0.82, "effective_density_of_valence_states_at_300_K_per_cm3": 1.9e+19, "valence_top_at": "zone-boundary point k = (0, 0, 0.5)", "distance_to_the_next_valence_band_eV": 0.87}, "structure": {"cell": {"a": 4.277, "b": 7.689, "c": 7.667, "alpha": 109.27, "beta": 96.96, "gamma": 90.89}, "sites": [["Bi", "1a", 0, 0, 0], ["Au", "1c", 0, 0.5, 0], ["Au", "2i", 0.2082, 0.7959, 0.478], ["Au", "2i", 0.4187, 0.4876, 0.7404], ["S", "2i", 0.1388, 0.2259, 0.7845], ["S", "2i", 0.4557, 0.7966, 0.7627]], "relaxed_in": "r²SCAN", "starting_structure": "a calculated one from the Alexandria database"}, "ground_state": {"method": "r²SCAN", "program": "dft", "energy_above_hull_meV_per_atom": 98, "magnetic_order": "none"}, "notes_on_the_results": {"notes": ["HSE06 puts the conduction bottom at zone-boundary point k = (0.5, 0.5, −0.5), so the electrons' masses may differ from these.", "Spin–orbit coupling may invert these bands, which would make these masses false.", "The remaining notes are on the crystal's structure and ground state.", "Spin–orbit coupling takes the ground state's density of states at the Fermi level from 0.00 to 0.03 per eV per atom."], "on_the_method": {"known_error": "Spin–orbit coupling takes much of this crystal's gap, so these masses can be far off, which our tests don't cover."}}, "run_times": {"this_property": ["r²SCAN single point with band energies, 5 runs (10 atoms, 112 k-points): from 9 s (bands at 121 k-points) to 32 s (bands at 320 k-points) on 16 vCPUs, summing to 1.7 min.", "BoltzTraP2, band interpolation and Boltzmann transport (10 atoms, 3 bands, 624 irreducible k-points): 8 s on 4 vCPUs (AMD EPYC).", "Together these used 27 vCPU-minutes."]}}